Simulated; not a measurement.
{"formula": "TlHP2O7", "space_group": "P2_1/c", "property": "Bader charges", "method": {"name": "r²SCAN, with Bader's analysis of the density", "program": "our DFT code", "known_error": "In our tests on over 100 crystals, our DFT code's and VASP's mean charges of an element differed by 0.01 e in the median, and by about 0.3 e at most, in perchlorates, where our DFT code's match a calculation with all the electrons."}, "notes": ["Sites are numbered by element in the order of the structure's list, and are given only where an element's atoms differ by 0.05 e or more.", "A Bader charge is not an oxidation state: in a salt it's usually smaller, and in an alloy it also counts how the atoms share the space.", "Our own script averages the atoms' charges, and gives any maximum of the density on a bond between two like atoms of a non-metal or metalloid to those atoms.", "The values leave out spin–orbit coupling.", "The remaining notes are on the crystal's structure and ground state.", "The gap in r²SCAN is typically 20 to 30% too narrow, by our tests."], "values": {"mean_charges_e": {"Tl": 1.87, "H": 0.66, "P": 3.88, "O": -1.47}, "charges_of_unlike_sites_e": {"O1": -1.42, "O2": -1.46, "O3": -1.46, "O4": -1.61, "O5": -1.46, "O6": -1.46, "O7": -1.43}, "mean_basin_volumes_Å3": {"Tl": 15.3, "H": 1.7, "P": 2.9, "O": 16.5}}, "structure": {"cell": {"a": 7.278, "b": 9.026, "c": 9.928, "beta": 119.35}, "sites": [["Tl", "4e", 0.0246, 0.2074, -0.0011], ["H", "4e", 0.444, 0.5558, 0.7892], ["P", "4e", 0.0606, 0.0067, 0.7358], ["P", "4e", 0.442, 0.6415, 0.2675], ["O", "4e", -0.0031, 0.5067, 0.3631], ["O", "4e", 0.0606, 0.1709, 0.7036], ["O", "4e", 0.0708, 0.0855, 0.4049], ["O", "4e", 0.2992, 0.5528, 0.3208], ["O", "4e", 0.3221, 0.7235, 0.6735], ["O", "4e", 0.3641, 0.1808, 0.0845], ["O", "4e", 0.4833, 0.5368, 0.1609]], "relaxed_in": "r²SCAN", "starting_structure": "a measured one from the Crystallography Open Database"}, "ground_state": {"method": "r²SCAN", "program": "our DFT code", "energy_above_hull_meV_per_atom": 0, "magnetic_order": "none"}, "notes_on_the_results": {"notes": ["The basins leave out 3% of the cell, where the density is under 0.001 electrons per bohr³."]}, "run_times": {"this_property": ["Our DFT code, r²SCAN single point with Bader charges (44 atoms, 72 k-points): 32 s on 16 vCPUs (AMD EPYC)."]}}